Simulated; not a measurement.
{"formula": "MnFeF5", "space_group": "C2/c", "property": "phonon spectrum", "method": {"name": "harmonic phonons by finite displacements in r²SCAN+U", "program": "The DFT code for the forces and phonopy 4.13 for the interpolation, with our own scripts for the force constants and sums", "known_error": "In our tests of r²SCAN on magnetic insulators, mostly with a U, the highest optical frequency at Γ, without any longitudinal shift, was typically 1% from the measured one and at worst 35% (17 crystals), and the entropy, which lacks the spins' part, up to 22% too low (4)."}, "notes": ["The force constants are from frozen waves at 6 distinct wavevectors, on a superlattice that is at least 10 Å across.", "The LO–TO splitting is from Born charges and ε∞ found by perturbation theory with PBEsol+U, on the crystal as relaxed in PBEsol+U, with a U of 3.5 eV on Fe and 3.9 eV on Mn, so the longitudinal modes and the highest frequency are less sure than the rest.", "The optical frequencies at Γ are without the shift of the longitudinal modes.", "The sums over the modes are given whether or not the crystal survives to each temperature, and leave out anharmonicity, thermal expansion and the spins' part.", "The forces are those of its calculated ferrimagnetic order at 0 K.", "An instability between the calculated wavevectors could be missed, as could a weak one to a uniform strain.", "The Debye temperature is that of a Debye spectrum with the same mean frequency, and can lie far from the usual one, which rests on the sound waves.", "The dispersion's lines are in the reciprocal axes of the conventional cell, and run from Γ up to the wave that doubles the primitive cell. A point with * is interpolated, which is least sure for the lowest branches, and can make a real mode imaginary. At ζ = 0 the longitudinal modes have their shift for that direction.", "Wavevectors q are in the reciprocal axes of the conventional cell.", "The remaining notes are on the crystal's structure and ground state.", "A non-collinear magnetic order, of which none was calculated, may be lower.", "In our tests on five chlorides and bromides, the gap in r²SCAN with a U was up to 1.5 eV too narrow. We have tested no fluoride, whose gap may be several eV too narrow.", "r²SCAN+U can choose the wrong magnetic order, or give one to a crystal that really has none."], "values": {"has_imaginary_modes": false, "highest_frequency_cm-1": 659, "optical_frequencies_at_gamma_cm-1": [48, 65, 68, 90, 112, 116, 119, 136, 142, 152, 153, 165, 165, 176, 196, 199, 223, 228, 235, 237, 237, 258, 262, 266, 267, 290, 296, 335, 383, 427, 428, 441, 464, 468, 493, 544, 558, 563, 598], "highest_longitudinal_frequency_at_gamma_cm-1": 659, "frequencies_at_zone_boundary_cm-1": {"q = (1/2, 1/2, 0)": [20, 32, 76, 82, 92, 103, 107, 112, 130, 136, 139, 141, 142, 156, 164, 178, 179, 189, 195, 203, 204, 216, 226, 228, 262, 282, 284, 297, 298, 306, 341, 378, 394, 426, 464, 478, 492, 514, 540, 576, 585, 613], "q = (1, 0, 0)": [35, 59, 63, 70, 90, 98, 102, 107, 116, 133, 145, 146, 154, 169, 173, 178, 181, 189, 195, 203, 211, 223, 235, 237, 244, 259, 264, 265, 294, 307, 389, 389, 427, 441, 469, 476, 495, 501, 546, 558, 559, 596], "q = (1/2, 1/2, 1/2)": [52, 55, 73, 91, 94, 95, 107, 115, 118, 125, 138, 141, 146, 148, 178, 180, 182, 193, 202, 204, 225, 228, 237, 249, 249, 258, 269, 282, 320, 331, 333, 337, 405, 421, 463, 466, 510, 510, 563, 568, 593, 595], "q = (0, 0, 1/2)": [52, 52, 70, 70, 79, 79, 96, 96, 111, 111, 124, 124, 157, 157, 163, 163, 201, 201, 225, 225, 237, 237, 247, 247, 256, 256, 276, 276, 307, 307, 341, 341, 433, 433, 468, 468, 480, 480, 568, 568, 600, 600], "q = (1, 0, 1/2)": [62, 62, 85, 85, 90, 90, 112, 112, 135, 135, 148, 148, 152, 152, 176, 176, 188, 188, 200, 200, 218, 218, 228, 228, 244, 244, 275, 275, 338, 338, 345, 345, 437, 437, 462, 462, 496, 496, 558, 558, 588, 588]}, "dispersion_cm-1": {"(ζ, 0, 0)": {"ζ = 0": [0, 0, 0, 48, 65, 68, 90, 112, 116, 119, 137, 142, 152, 153, 165, 165, 176, 196, 199, 228, 235, 237, 237, 251, 258, 266, 267, 271, 290, 296, 335, 383, 427, 428, 442, 464, 467, 494, 558, 563, 598, 659], "ζ = 1/2*": [38, 43, 50, 55, 86, 88, 89, 114, 116, 135, 146, 149, 150, 151, 164, 171, 177, 179, 194, 204, 231, 239, 239, 242, 245, 257, 263, 289, 302, 311, 343, 384, 428, 441, 453, 455, 495, 500, 545, 567, 586, 619], "ζ = 1": [35, 59, 63, 70, 90, 98, 102, 107, 116, 133, 145, 146, 154, 169, 173, 178, 181, 189, 195, 203, 211, 223, 235, 237, 244, 259, 264, 265, 294, 307, 389, 389, 427, 441, 469, 476, 495, 501, 546, 558, 559, 596]}, "(0, ζ, 0)": {"ζ = 0": [0, 0, 0, 48, 65, 68, 90, 112, 116, 119, 136, 152, 152, 165, 165, 176, 184, 199, 215, 223, 228, 235, 237, 246, 258, 262, 267, 276, 294, 296, 335, 388, 427, 428, 441, 464, 493, 535, 544, 558, 598, 600], "ζ = 1/2*": [14, 62, 72, 83, 84, 97, 109, 112, 125, 126, 142, 145, 154, 157, 163, 167, 180, 195, 200, 210, 213, 222, 231, 243, 246, 251, 259, 294, 301, 308, 365, 378, 395, 436, 462, 464, 513, 528, 547, 566, 579, 593], "ζ = 1": [35, 59, 63, 70, 90, 98, 102, 107, 116, 133, 145, 146, 154, 169, 173, 178, 181, 189, 195, 203, 211, 223, 235, 237, 244, 259, 264, 265, 294, 307, 389, 389, 427, 441, 469, 476, 495, 501, 546, 558, 559, 596]}, "(0, 0, ζ)": {"ζ = 0": [0, 0, 0, 48, 65, 86, 90, 112, 119, 129, 136, 142, 152, 153, 165, 176, 182, 196, 208, 228, 233, 235, 237, 237, 258, 266, 267, 290, 296, 307, 335, 383, 427, 428, 464, 467, 467, 510, 558, 563, 598, 602], "ζ = 1/4*": [27, 46, 56, 66, 69, 79, 90, 100, 108, 122, 129, 145, 150, 152, 165, 181, 185, 199, 216, 217, 233, 236, 245, 253, 258, 262, 264, 289, 291, 315, 329, 368, 429, 432, 466, 467, 468, 499, 564, 566, 599, 601], "ζ = 1/2": [52, 52, 70, 70, 79, 79, 96, 96, 111, 111, 124, 124, 157, 157, 163, 163, 201, 201, 225, 225, 237, 237, 247, 247, 256, 256, 276, 276, 307, 307, 341, 341, 433, 433, 468, 468, 480, 480, 568, 568, 600, 600]}}, "density_of_states": {"bin_width_cm-1": 40, "percent_of_modes": [1, 8, 12, 12, 10, 12, 9, 6, 4, 2, 4, 5, 4, 3, 6, 1, 0]}, "mean_frequency_cm-1": 262, "mean_frequency_by_element_cm-1": {"Mn": 192, "Fe": 282, "F": 272}, "debye_temperature_of_the_mean_frequency_K": 503, "widest_gap_cm-1": 0, "zero_point_energy_meV_per_atom": 48.7, "vibrational_free_energy_meV_per_atom": {"50 K": 48, "100 K": 46, "200 K": 32, "298 K": 9, "600 K": -101, "1000 K": -303}, "vibrational_entropy_J_per_K_mol_atoms": {"50 K": 2.5, "100 K": 8.0, "200 K": 18.3, "298 K": 26.3, "600 K": 42.2, "1000 K": 54.6}, "isochoric_heat_capacity_J_per_K_mol_atoms": {"50 K": 4.9, "100 K": 11.4, "200 K": 18.3, "298 K": 21.3, "600 K": 23.9, "1000 K": 24.5}, "isochoric_specific_heat_at_298_K_J_per_g_K": 0.723, "mean_on_site_force_constant_N_per_m": {"Mn": 156, "Fe": 334, "F": 114}, "rms_displacement_along_one_axis_at_298_K_Å": {"Mn": 0.105, "Fe": 0.086, "F": 0.146}, "rms_displacement_along_one_axis_at_0_K_Å": {"Mn": 0.048, "Fe": 0.041, "F": 0.072}, "rms_displacement_by_axis_at_298_K_Å": {"Mn": {"a": 0.093, "b": 0.096, "c": 0.135}, "Fe": {"a": 0.08, "b": 0.09, "c": 0.091}, "F": {"a": 0.143, "b": 0.14, "c": 0.162}}}, "structure": {"cell": {"a": 8.672, "b": 6.299, "c": 7.5, "beta": 115.89}, "sites": [["Mn", "4e", 0, 0.4653, 0.25], ["Fe", "4a", 0, 0, 0], ["F", "4e", 0, 0.1034, 0.25], ["F", "8f", 0.0216, 0.2998, 0.9613], ["F", "8f", 0.242, 0.0367, 0.6308]], "relaxed_in": "r²SCAN+U (U = 1.7 eV on Mn and 2.5 eV on Fe)", "starting_structure": "a calculated one from the Alexandria database"}, "ground_state": {"method": "r²SCAN+U", "program": "dft", "energy_above_hull_meV_per_atom": 17, "magnetic_order": "ferrimagnetic"}, "notes_on_the_results": {"notes": ["The zone's boundary is listed only where a wave doubles the cell. The softest mode there has 44% of its kinetic energy on F, 30% on Mn and 26% on Fe, and moves the atoms mostly along c. F moves furthest.", "The spectrum has no gap wider than 6 cm⁻¹."]}, "run_times": {"this_property": ["r²SCAN+U single point, 108 runs (spin-polarised): from 8 s (14 atoms, 128 k-points) to 58 s (28 atoms, 64 k-points) on 16 vCPUs, summing to 57 min.", "PBEsol+U single point (14 atoms, 63 k-points, spin-polarised): 14 s on 4 vCPUs (AMD EPYC).", "PBEsol+U single point (14 atoms, 245 k-points, spin-polarised): 12 s on 16 vCPUs (AMD EPYC).", "PBEsol+U relaxation (14 atoms, 63 k-points, spin-polarised, 5 steps): 9 s on 16 vCPUs (AMD EPYC).", "PBEsol+U single point with band energies, 2 runs (14 atoms, 245 k-points, spin-polarised): 12 s (bands at 30 k-points) and 19 s (bands at 121 k-points) on 16 vCPUs.", "PBEsol+U DFPT permittivity and Born charges with their ground state (14 atoms, 84 k-points, further k-points of its own for the field's response, spin-polarised): 47 s on 16 vCPUs (AMD EPYC).", "phonopy, phonon spectrum and thermal properties from given force constants (14 atoms): 5 s on 4 vCPUs (AMD EPYC).", "phonopy, phonon density of states from given force constants (14 atoms): 3 s on 4 vCPUs (AMD EPYC).", "phonopy, phonon dispersion from given force constants (14 atoms): 2 s on 4 vCPUs (AMD EPYC).", "Together these used 16 vCPU-hours."]}}